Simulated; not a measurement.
{"formula": "Cr3Te2S2", "space_group": "C2/m", "property": "magnetic moments under pressure", "method": {"name": "r²SCAN, from cells of slightly less and more volume with the shape and atoms relaxed, at 0 K", "program": "dft", "known_error": "In our tests of r²SCAN on three strongly magnetic metals, the net moment's fall with pressure was within 12% of the measured one in two of them, but three times too small in YFe₂, and in 29 crystals whose d ln m/d ln V was 1 or more, another meta-GGA found no magnetic order in half, and typically differed by a factor of two in the rest."}, "notes": ["r²SCAN can give V, Cr or Mn moments that are too large, or that the real metal lacks, and may then make it far too soft. In one test, on ten metals in which a third or more of the atoms were of those elements and had at least 1 μB, three bulk moduli were 24 to 43% below the measured ones, and the rest within 18%.", "The values leave out spin–orbit coupling.", "The remaining notes are on the crystal's structure and ground state.", "Without a U, r²SCAN can turn an insulating sulfide or selenide with moments into a metal, as r²SCAN did GaV₄S₈ in our tests, though most such metals had no gap in HSE06 either.", "r²SCAN can give a metal moments that are too large, or that the real one lacks, and can choose the wrong order.", "r²SCAN's large moments on Cr made several metals' volumes over 5% too large in our tests."], "structure": {"cell": {"a": 13.223, "b": 3.803, "c": 6.497, "beta": 112.6}, "sites": [["Cr", "2a", 0, 0, 0], ["Cr", "4i", 0.2627, 0, 0.2233], ["Te", "4i", 0.3734, 0, 0.6893], ["S", "4i", 0.1394, 0, 0.8411]], "relaxed_in": "r²SCAN", "starting_structure": "a calculated one from the Alexandria database"}, "values": {"log_moment_slope_with_log_volume": 0.38, "hydrostatic_bulk_modulus_GPa": 61.9}, "ground_state": {"method": "r²SCAN", "program": "dft", "energy_above_hull_meV_per_atom": 14, "magnetic_order": "ferromagnetic"}, "notes_on_the_results": {"notes": ["With 2% less and more volume (steps of 0.02 in ln V), and the shape and atoms relaxed, in the same magnetic order, the pressure changes by +1.30 and −1.18 GPa, which is a bulk modulus of 61.9 GPa. Each 1% of volume changes a by 0.35%, b by 0.23% and c by 0.37%, and the angles too.", "The integral of the spin density's size, which is 1.65 μB per atom, changes by −0.76% when squeezed and by +0.76% when stretched, so d ln m/d ln V is 0.38. The net moment doesn't change."]}, "run_times": {"this_property": ["r²SCAN relaxation in a fixed cell, 7 runs (7 atoms, 648 k-points, spin-polarised): from 21 s (2 steps) to 41 s (4 steps) on 16 vCPUs, summing to 3.7 min."]}}